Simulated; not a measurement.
{"formula": "K5U2O4F9", "space_group": "C2/c", "property": "relaxed structure and formation energy", "method": {"name": "r²SCAN", "program": "dft", "known_error": "On compounds of Pa to Cm in our tests, with or without rVV10, it missed over 50 measured formation enthalpies by 0.07 to 0.08 eV per atom and 147 volumes by 2.2% on average. Its competing phases and elements may have used any of our builds. Put on one zero, their energies agreed within 0.13 meV per atom in nine of ten, but about one magnetic run in fifty ended in another state."}, "notes": ["A learned potential took the relaxation's first steps, and DFT finished it. No distortion of lower symmetry was looked for, except any that an order of spins or orbitals brings, so the crystal may be unstable against one.", "The values with spin–orbit coupling rest on a further run, with no atom moved. All the others leave it out. With Pa to Cm we haven't tested the coupling's effect on the formation energy against measurement, and it can differ much between functionals and between programs.", "The hull is built from a list of measured and predicted phases of these elements, in the same method. Most of those were relaxed by a learned potential and then loosely by DFT, which in a few left the potential's cell as it was.", "In our tests the cohesive energies of Th to Cm missed by up to 1 eV per atom.", "A label such as K1 counts that element's sites, in the structure's order.", "The formation energy is relative to bcc K, α-U, O₂ molecules and F₂ molecules.", "The relaxed crystal is itself among the listed phases, one from the Materials Project.", "Uranium has no stable isotope, so this crystal is radioactive.", "Where empty 5f levels set the gap, that in r²SCAN can be far narrower than a hybrid functional's, and we haven't tested it against measurement.", "With spin–orbit coupling a gap in r²SCAN is usually too narrow, so it needn't be nearer the real one than the gap without."], "caution": "Some of these results are doubtful; see the notes after them.", "structure": {"cell": {"a": 19.697, "b": 6.09, "c": 11.56, "beta": 101.57}, "sites": [["K", "4c", 0.25, 0.25, 0], ["K", "8f", 0.0223, 0.2459, 0.9173], ["K", "8f", 0.1809, 0.2566, 0.633], ["U", "8f", 0.1126, 0.2405, 0.284], ["O", "8f", 0.0801, 0.4964, 0.7216], ["O", "8f", 0.1437, 0.0231, 0.8476], ["F", "4e", 0, 0.0825, 0.25], ["F", "8f", 0.0659, 0.3272, 0.4404], ["F", "8f", 0.089, 0.0667, 0.1087], ["F", "8f", 0.198, 0.3904, 0.4195], ["F", "8f", 0.2043, 0.2949, 0.1971]], "relaxed_in": "r²SCAN", "before_relaxation": {"source": "a calculated one from the Materials Project", "space_group": "C2/c", "cell": {"a": 19.987, "b": 6.258, "c": 11.718, "beta": 101.72}, "sites": [["K", "4c", 0.25, 0.25, 0], ["K", "8f", 0.0227, 0.2469, 0.9189], ["K", "8f", 0.1806, 0.2589, 0.6335], ["U", "8f", 0.1126, 0.2427, 0.2844], ["O", "8f", 0.0795, 0.499, 0.7196], ["O", "8f", 0.1443, 0.0161, 0.8505], ["F", "4e", 0, 0.0882, 0.25], ["F", "8f", 0.0666, 0.3297, 0.4389], ["F", "8f", 0.0902, 0.0686, 0.1117], ["F", "8f", 0.1969, 0.3946, 0.4183], ["F", "8f", 0.2033, 0.2988, 0.1983]]}}, "values": {"formation_energy_eV_per_atom": -3.341, "energy_above_hull_meV_per_atom": 0, "cohesive_energy_eV_per_atom": 5.06, "band_gap_eV": 3.09, "gap_is_direct": true, "least_direct_gap_eV": 3.09, "density_g_per_cm3": 4.43, "volume_Å3_per_atom": 16.98, "magnetic_order": "none", "formation_energy_with_spin_orbit_eV_per_atom": -3.355, "band_gap_with_spin_orbit_eV": 2.69, "least_direct_gap_with_spin_orbit_eV": 2.69, "dimensions_of_bonding": 3, "is_polar": false, "nearest_neighbours_Å": {"U–O": 1.82, "U–F": 2.25, "K–F": 2.52}, "neighbours": {"K1": "4 F (2 at 2.52 and 2 at 2.63 Å) and 2 O at 2.81 Å [KF₄O₂ octahedron, angles 75 to 105°]", "K2": "5 F at 2.58 to 2.87 Å and 3 O (1 at 2.77, 1 at 3.00 and 1 at 3.13 Å)", "K3": "6 F at 2.65 to 2.87 Å and 2 O at 2.82 and 3.07 Å [1 more F at 3.45 Å]", "U": "2 O at 1.82 Å (179° apart) and 5 F (3 at 2.25, 1 at 2.26 and 1 at 2.38 Å) [distorted UO₂F₅ pentagonal bipyramid]", "O1 and O2": "1 U at 1.82 Å and 3 K at 2.77 to 3.13 Å", "F1": "2 U at 2.38 Å (132° apart) and 2 K at 2.76 Å", "F2, F3, F4 and F5": "1 U at 2.25 to 2.26 Å and 3 K at 2.52 to 2.87 Å"}, "shortest_distances_of_other_pairs_Å": {"K–K": 3.75, "K–U": 3.87}, "lowest_mixture_of_other_formulas": [{"formula": "K3UO2F5", "space_group": "I4_1/a", "share_of_atoms": 0.917, "formation_energy_eV_per_atom": -3.314, "structure_is_from": "the Materials Project"}, {"formula": "UO2F2", "space_group": "R-3m", "share_of_atoms": 0.083, "formation_energy_eV_per_atom": -3.473, "structure_is_from": "the Materials Project"}], "energy_above_that_mixture_meV_per_atom": -13}, "measured": ["Measured on K5(UO2)2F9 (phase not stated): density 4.379 g/cm³ (293 K, triclinic)."], "notes_on_the_results": {"notes": ["Through its 2 O and 5 F, U shares a corner with 1 U. That count leaves out K.", "Learned potentials relaxed some other structures of this formula and put them higher, and DFT didn't calculate them, so one may still be lower.", "No moments survive from a start with parallel spins.", "The band gap is direct, at the zone-boundary point k = (1, 0, 0). The conduction bands are as low at Γ, to within 0.01 eV. Here k is in the reciprocal axes of the conventional cell.", "Its band edges weren't searched for again with spin–orbit coupling, so its gap with that may be too wide."]}, "run_times": {"relaxation_and_ground_state": ["The learned potential PET-OMat, first guess at the structure, which DFT may not use (40 atoms): 14 s on 4 vCPUs (AMD EPYC).", "r²SCAN single point, 2 runs (40 atoms): 18 s (16 k-points, spin-polarised) and 21 s (60 k-points) on 16 vCPUs (AMD EPYC).", "r²SCAN single point (40 atoms, 12 k-points): 34 s on 4 vCPUs (AMD EPYC).", "r²SCAN relaxation (40 atoms, 16 k-points, 6 steps): 77 s on 16 vCPUs (AMD EPYC).", "r²SCAN single point with band energies, 2 runs (40 atoms, 16 k-points): 14 s (bands at 10 k-points) and 32 s (bands at 47 k-points) on 16 vCPUs (AMD EPYC).", "r²SCAN+SOC single point with band energies (40 atoms, 12 k-points, bands at 12 k-points): 40 s on 16 vCPUs (AMD EPYC).", "Together these used 57 vCPU-minutes."]}}